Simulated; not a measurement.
{"formula": "Sr6TeSe2S3", "space_group": "C2/m", "property": "lattice thermal conductivity", "of": {"temperature_K": 600}, "method": {"name": "the phonons' Boltzmann equation with three-phonon, four-phonon and isotope scattering, and wave-like tunnelling between branches, on forces from r²SCAN+rVV10", "program": "The DFT code, phono3py 4.13 and FourPhonon 1.3, with our own scripts for the force constants", "known_error": "In our test of r²SCAN near 300 K on 44 crystals that are bonded in three dimensions, it lay typically 13% above single crystals' measured values and 50% above polycrystals', and one in ten was off by a factor of 2."}, "notes": ["Te and Se are ordered here on sites with like surroundings, over which a real sample may mix them at random. The conductivity is the ordered model's. Scattering by disorder is left out, so the disordered alloy's may be several times lower, above all where it mixes unlike masses.", "The conductivity is a mean over directions, for the perfect lattice as it is at 0 K, whether or not that survives to this temperature.", "The force constants were fitted to the forces in 118 randomly displaced supercells, with Born charges found by perturbation theory with r²SCAN.", "The strongest bonds set the cubic forces' share, which says little of a loosely held atom.", "The carriers' medians are weighted by the heat that each mode carries, and that of the free path needn't be the product of the other two. These medians follow whichever modes still carry the heat, so more scattering can raise them.", "Branches are counted from the lowest at each wavevector.", "The phonons' mesh has 630 wavevectors, and a listed mode's share of the heat is that of all its equivalent wavevectors together. The modes nearest Γ also stand for the longer waves that the mesh misses, so their shares, and those of the lowest frequencies, depend on the mesh.", "Tunnelling between branches is in the conductivity, and is left out of the shares of the heat and of the medians.", "An element's sites are numbered in the order in which the structure lists them.", "Wavevectors q are in the reciprocal axes of the conventional cell.", "The values leave out spin–orbit coupling.", "The remaining notes are on the crystal's structure and ground state.", "The gap in r²SCAN+rVV10 is typically 20 to 30% too narrow, by our tests.", "With spin–orbit coupling a gap in r²SCAN+rVV10 is usually too narrow, so it needn't be nearer the real one than the gap without."], "values": {"conductivity_W_per_m_K": 2.5, "conductivity_by_axis_W_per_m_K": {"a": 2.5, "b": 2.6, "c": 2.3}, "isotopically_pure_conductivity_W_per_m_K": 2.5, "conductivity_in_100_nm_grains_W_per_m_K": 1.8, "conductivity_by_axis_within_one_100_nm_grain_W_per_m_K": {"a": 1.6, "b": 1.9, "c": 1.7}, "frequency_below_which_heat_is_carried_in_100_nm_grains_cm-1": {"50%": 58, "90%": 113}, "percent_of_heat_by_the_lowest_three_branches_in_100_nm_grains": 61, "lattice_thermal_diffusivity_mm2_per_s": 1.8, "isochoric_heat_capacity_MJ_per_m3_K": 1.37, "heat_carriers": {"median_free_path_nm": 21, "median_speed_km_per_s": 2.3, "median_lifetime_ps": 8.6, "percent_of_heat_capacity_that_carries_half_the_heat": 1.5}, "frequency_below_which_heat_is_carried_cm-1": {"50%": 47, "90%": 99}, "percent_of_heat_by_frequency_cm-1": {"0 to 20": 16, "20 to 40": 25, "40 to 60": 25, "60 to 80": 18, "80 to 100": 6, "100 to 120": 5, "over 120": 5}, "percent_of_heat_by_branch": {"1": 38, "2": 18, "3": 16, "4": 6, "5": 5, "6": 2, "7 to 36": 15}, "modes_that_carry_the_most_heat": [{"branch": 1, "at": "q = (0, 1/15, 1/7)", "equivalent_wavevectors": 4, "frequency_cm-1": 18, "speed_km_per_s": 2.3, "lifetime_ps": 140, "percent_of_heat": 3.6}, {"branch": 1, "at": "q = (0, 1/15, 0)", "equivalent_wavevectors": 2, "frequency_cm-1": 12, "speed_km_per_s": 2.3, "lifetime_ps": 230, "percent_of_heat": 3.3}, {"branch": 2, "at": "q = (1/3, 0, 0)", "equivalent_wavevectors": 2, "frequency_cm-1": 14, "speed_km_per_s": 2.3, "lifetime_ps": 190, "percent_of_heat": 3.3}, {"branch": 1, "at": "q = (1/3, 1/15, −1/7)", "equivalent_wavevectors": 4, "frequency_cm-1": 21, "speed_km_per_s": 2.3, "lifetime_ps": 120, "percent_of_heat": 3.2}, {"branch": 1, "at": "q = (1/3, 0, 0)", "equivalent_wavevectors": 2, "frequency_cm-1": 14, "speed_km_per_s": 2.3, "lifetime_ps": 180, "percent_of_heat": 3.1}, {"branch": 1, "at": "q = (1/3, 1/15, 1/7)", "equivalent_wavevectors": 4, "frequency_cm-1": 24, "speed_km_per_s": 2.3, "lifetime_ps": 75, "percent_of_heat": 1.7}, {"branch": 3, "at": "q = (1/3, 0, −1/7)", "equivalent_wavevectors": 2, "frequency_cm-1": 31, "speed_km_per_s": 4.3, "lifetime_ps": 24, "percent_of_heat": 1.4}, {"branch": 2, "at": "q = (0, 1/15, 1/7)", "equivalent_wavevectors": 4, "frequency_cm-1": 18, "speed_km_per_s": 2.6, "lifetime_ps": 40, "percent_of_heat": 1.4}], "heat_capacity_weighted_anharmonic_linewidth_percent_of_frequency": 3.1, "that_linewidth_without_four_phonon_scattering_percent": 1.8, "cubic_forces_at_classical_thermal_displacements_percent_of_harmonic": 25, "four_phonon_percent_of_heat_carrying_phonons_scattering": 12, "tunnelling_percent_of_conductivity": 9}, "structure": {"cell": {"a": 19.126, "b": 4.38, "c": 8.785, "beta": 103.4}, "sites": [["Sr", "4i", 0.1659, 0, 0.5874], ["Sr", "4i", 0.1728, 0, 0.0819], ["Sr", "4i", 0.4981, 0, 0.2666], ["Te", "2a", 0, 0, 0], ["Se", "4i", 0.3329, 0, 0.6651], ["S", "2c", 0, 0, 0.5], ["S", "4i", 0.3334, 0, 0.1686]], "relaxed_in": "r²SCAN+rVV10", "starting_structure": "a calculated one from the Alexandria database"}, "ground_state": {"method": "r²SCAN+rVV10", "program": "dft", "energy_above_hull_meV_per_atom": 27, "magnetic_order": "none"}, "notes_on_the_results": {"notes": ["The conductivity would be 16% higher without four-phonon scattering, and 1% lower in the relaxation-time approximation.", "Our own correction for the longest sound waves, which phono3py's mesh samples poorly, gives 10% of the conductivity.", "The grains' walls are taken to scatter every phonon. The conductivity in grains includes 0.23 W/(m K) of tunnelling, which was calculated again with the walls' scattering added to the modes' widths. The values by axis within one grain include tunnelling.", "Tunnelling isn't calculated again for the mean values without four-phonon scattering and with one isotope of each element, but is held at 0.23 W/(m K).", "By the fitted force constants, the lowest optical mode at Γ is 59 cm⁻¹, moving the atoms mostly along b, with 52% of its kinetic energy on Sr (27% on Sr3 and 18% on Sr2) and 33% on Te; and the lowest mode of the waves that double the cell, at the zone-boundary point q = (1, 0, 0), is 38 cm⁻¹, moving the atoms mostly along b, with 52% of its kinetic energy on Sr (39% on Sr3) and 33% on Te. Under 40 cm⁻¹ the fit can be off by tens of cm⁻¹, and can hide a weak instability. A mode can be low because its atoms are heavy, so these shares needn't show which atom is held most loosely.", "A separate calculation of its harmonic spectrum, by frozen waves, found no imaginary mode at its own wavevectors."]}, "run_times": {"this_property": ["Drawing of randomly displaced supercells: 1 s on 4 vCPUs (AMD EPYC).", "r²SCAN+rVV10 single point, 122 runs: from 7 s (48 atoms, 4 k-points) to 25 s (60 atoms, 8 k-points) on 16 vCPUs, summing to 29 min.", "r²SCAN DFPT permittivity and Born charges with their ground state (12 atoms, 36 k-points, further k-points of its own for the field's response): 54 s on 16 vCPUs (AMD EPYC).", "phono3py and FourPhonon, phonon Boltzmann transport with three-phonon scattering and randomly sampled four-phonon processes, after a fit of force constants to given forces (12 atoms, 630 three-phonon q-points): 3.6 min on 16 vCPUs (AMD EPYC).", "Together these used 8.9 vCPU-hours."]}}